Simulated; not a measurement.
{"formula": "Zr6CoNi", "space_group": "I4/mmm", "property": "magnetocrystalline anisotropy and orbital moments", "method": {"name": "r²SCAN with spin–orbit coupling, in the projected form, by second variation, summed by tetrahedra", "program": "dft", "known_error": "On 20 ferromagnetic metals in our tests, given their measured structures and orders, it had the measured easy direction for 16 and the anisotropy constant within a factor of two for 10, but another order can reverse its sign. r²SCAN has no unique form for spins that can tilt. On 60 random magnets with small cells, in the DFT code but with smearing, older PAW data and coarser k-meshes, the spin–orbit part in its multicollinear form, which we trust less, differed from the projected form's by a median of 21%, and had the other sign for 6. In the projected form, second variation came within 10% of self-consistent runs for 56 of the 58 of those that had both."}, "notes": ["The anisotropy is for 0 K, and includes the dipolar energy. We haven't tested the orbital moments against measurements.", "An element's sites are numbered as they come in the structure.", "The remaining notes are on the crystal's structure and ground state.", "r²SCAN puts the magnetic metals Cr, Fe and Co too low in energy beside many of their compounds, so one that has been made can seem unstable, most of all where that element is among its competing phases.", "r²SCAN can give a metal moments that are too large, or that the real one lacks, and can choose the wrong order."], "caution": "The crystal's structure or ground state is in some doubt; see the notes after the results.", "structure": {"cell": {"a": 4.563, "c": 15.146}, "sites": [["Zr", "4e", 0, 0, 0.2496], ["Zr", "8g", 0, 0.5, 0.1056], ["Co", "2a", 0, 0, 0], ["Ni", "2b", 0, 0, 0.5]], "relaxed_in": "r²SCAN", "starting_structure": "a calculated one from the Alexandria database"}, "values": {"anisotropy_constant_MJ_per_m3": -0.099, "anisotropy_energy_meV_per_magnetic_atom": -0.097, "easy_plane_at_right_angles_to": "c", "direction_is_clear_of_the_k_point_error": true, "orbital_moments_μB": {"spins along c": {"Zr2": -0.003, "Co": 0.056, "Ni": 0.012}, "spins along a": {"Zr2": -0.004, "Co": 0.058, "Ni": 0.036}}}, "ground_state": {"method": "r²SCAN", "program": "dft", "energy_above_hull_meV_per_atom": 51, "magnetic_order": "ferrimagnetic"}, "notes_on_the_results": {"notes": ["Spin–orbit coupling is added to the collinear state by second variation. In r²SCAN the spin moments within atomic spheres are Zr2 −0.07, Co 1.51, Ni −0.40 μB. The magnetic atoms are taken to be those of Co.", "The spins lie in the plane at right angles to c. Along c they cost 0.097 meV per magnetic atom more, so K = −0.099 MJ/m³, to within about 0.009 from the k-points and how they are summed.", "In meV per magnetic atom, the energy along a less that along c is made of −0.104 from spin–orbit coupling in second variation with smearing, +0.002 from removing the smearing and +0.004 from the dipolar fields between the atoms (without a sample's shape). Half the change in each element's spin–orbit energy is Zr −0.037, Co −0.043, Ni −0.022. That splits what two elements cause together equally between them, and would add up to the first part if second order were exact.", "Orbital moments are means over a site's atoms, projected on orthogonalised (Löwdin) atomic orbitals, in second variation, and positive where parallel to the atom's spin.", "The dipolar part is summed over the spin density of the run without spin–orbit coupling. It leaves out each atom's field on itself, taking an atom to be all the points that lie nearest to it. With touching spheres as the atoms, it would be +0.003 meV per magnetic atom, in place of +0.004.", "In its projected form, r²SCAN sees the spin density only along the direction that is being tested, so a tilt of the spins away from that direction has no exchange field.", "The finest k-mesh has 1,944 points. The directions' energies are summed on it by tetrahedra, which have no smearing but converge more slowly with the k-mesh. The density, the spin and orbital moments and the elements' shares have a Gaussian smearing of 0.1 eV. The PAW data and the cutoff, of 561 eV, are the defaults of the DFT code.", "The remaining notes are on the crystal's structure and ground state.", "Another structure of this formula, one from OQMD in space group Amm2, lies 36 meV per atom below the crystal."]}, "run_times": {"this_property": ["r²SCAN single point (8 atoms, 243 k-points, spin-polarised): 23 s on 4 vCPUs (Intel Xeon).", "NumPy and SciPy, dipolar sum over the spin density: 6 s on 4 vCPUs (Intel Xeon).", "r²SCAN single point with force-theorem magnetic anisotropy, continued from the converged state (8 atoms, 243 k-points, 1,944-point k-mesh for the non-self-consistent bands, spin-polarised): 2.7 min on 4 vCPUs (Intel Xeon).", "Together these used 13 vCPU-minutes."]}}